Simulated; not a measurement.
{"formula": "Ca3Pt4Si4", "space_group": "Immm", "property": "optical response and colour of a metal", "method": {"name": "r²SCAN", "program": "dft", "known_error": "In our tests on 21 metals, its reflectance near 633 nm missed the measured one by 4 percentage points in the median, but by 19 to 28 in copper, TiN and AuAl₂, and in an earlier test by 38 in VN."}, "notes": ["The spectrum is that of independent particles, without local fields or spin–orbit coupling. The free electrons' damping isn't calculated, but taken as 0.1 eV. The transitions between bands are smeared by 0.1 eV, and their lifetimes, which would smooth peaks and dips, are left out.", "A reflectance is a flat surface's at normal incidence, and the colour is that of its mirror reflection in daylight. They and ε are means over polarisations. The film is free-standing and has that mean ε, and the sunlight is AM1.5G. The sphere is far smaller than the wavelength, and a value for a range is a mean over photon energy.", "The lowest plasmon is taken as the first energy at which ε₁ rises through zero with an ε₂ under 2, or under 5 if that zero is sharp. The strongest peak of energy loss can lie far higher. Over 8 eV ε₁ often grazes zero, so the plasmon can be many eV wide, and another zero could have counted. Its energy hasn't been tested against measurement."], "structure": {"cell": {"a": 4.152, "b": 4.245, "c": 23.941}, "sites": [["Ca", "2a", 0, 0, 0], ["Ca", "4j", 0.5, 0, 0.144], ["Pt", "4i", 0, 0, 0.2467], ["Pt", "4j", 0.5, 0, 0.4018], ["Si", "4i", 0, 0, 0.4512], ["Si", "4j", 0.5, 0, 0.3033]], "relaxed_in": "r²SCAN", "starting_structure": "a calculated one from the Alexandria database"}, "values": {"unscreened_plasma_energy_of_free_electrons_eV": 4.17, "least_unscreened_plasma_energy_over_polarisations_eV": 2.83, "polarisation_of_plasmon_and_onset": "along a", "lowest_plasmon_eV": 15.7, "interband_onset_eV": null, "reflectance_percent": {"450 nm": 51, "550 nm": 55, "633 nm": 56, "650 nm": 56}, "permittivity_at_633_nm": {"ε1": -7.9, "ε2": 11}, "interband_ε2": {"0.5 eV": 78, "0.75 eV": 54, "1 eV": 34, "1.25 eV": 24, "1.5 eV": 18, "2 eV": 10, "3 eV": 7.0, "5 eV": 6.5}, "plasmonic_quality_−ε1/ε2_at_633_nm": 0.73, "colour_CIELAB": {"L*": 79, "a*": -1, "b*": 4, "C*": 5}, "sunlight_absorbed_by_an_opaque_piece_percent": 38, "daylight_through_a_10_nm_film_percent": 43, "width_of_hyperbolic_range_eV": 0.0, "absorption_of_a_small_sphere_in_water_um2_per_um3": {"400 to 700 nm": 27, "700 to 1350 nm": 8.1}, "mean_interband_ε2_from_800_to_2500_nm": 39}, "ground_state": {"method": "r²SCAN", "program": "dft", "energy_above_hull_meV_per_atom": 18, "magnetic_order": "none"}, "notes_on_the_results": {"notes": ["The free electrons' plasma energy is 4.17 eV (4.9 along a, 4.5 along b and 2.8 along c). The plasmon is given for light polarised along a, where the crystal conducts best. That polarisation's ε₁ first rises through zero at 3.25 eV, but with an ε₂ of 5.6 that is too damped to count as a plasmon. The lowest zero that is sharp, or has little loss, is the plasmon at 15.70 eV.", "For light polarised along a, the ε₂ of the transitions between bands is already over 1 at 0.3 eV, the lowest energy that is looked at, so no onset is given. A clear window, in which it stays under 1 just above the plasmon, is looked for only where the plasmon lies under 5 eV.", "At 633 nm, by axis, ε is −8.5 + 15i along a, 2.7 + 5.4i along b and −18 + 12i along c. Depending on the polarisation, it reflects 63% along a, 25% along b and 78% along c, a contrast of 53 points.", "Between 0.5 and 5 eV, a small sphere of it in water absorbs with its most prominent peak at 3.13 eV, where its cross-section for each volume is 57 μm² per μm³ and ε is −2.6 + 3.2i for the polarisation that absorbs most. The sphere's plasmon needs ε₁ near −3.5 and a small ε₂.", "From 5.68 eV to 8 eV, the highest that is looked at, ε₁ is negative for one polarisation and positive for another, and that is the widest of several such stretches. But to count as hyperbolic it has to be larger in size than ε₂ in both, and no such range is 0.05 eV wide. Within that stretch it comes nearest at 6.94 eV, where ε is −0.93 + 4.3i along a, 1.1 + 4.8i along b and −0.88 + 4.1i along c."]}, "run_times": {"this_property": ["r²SCAN single point with independent-particle optics (11 atoms, 288 k-points, 159 bands, k·p interpolation between the k-points): 3.1 min on 4 vCPUs (AMD EPYC)."]}}